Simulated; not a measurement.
{"formula": "BaSi6N8", "space_group": "Imm2", "property": "point defect", "of": {"defect": "C on N's site", "site": ["N", "4d", 0, 0.3176, 0.1386]}, "method": {"name": "r²SCAN supercell at one k-point, searched from several starting structures in PBEsol, corrected for its size, and set against HSE06's band edges", "program": "VASP 6.6.1, with our DFT code for the band edges and the permittivity, and pydefect 0.10.1 for the correction", "known_error": "Twenty-four acceptors' levels were 0.26 eV from measured ones on average, and mostly too deep; formation energies were 0.5 eV off for Schottky and Frenkel pairs, nearly all in halides, and a like calculation of neutral oxygen vacancies was 0.8 eV off."}, "notes": ["The remaining notes are on the crystal's structure and ground state.", "The gap in r²SCAN is typically 20 to 30% too narrow, by our tests."], "caution": "Some of these results are doubtful; see the notes after them.", "values": {"host_band_gap_eV": 4.52, "stable_charges": [1, 0, -1], "transition_levels": [{"charges": "+1/0", "above_valence_band_eV": 0.46, "below_conduction_band_eV": 4.05}, {"charges": "0/-1", "above_valence_band_eV": 1.74, "below_conduction_band_eV": 2.78}], "formation_energy_with_fermi_level_at_valence_band_top_eV": {"+1": 1.37, "0": 1.83, "-1": 3.57}, "formation_energy_with_fermi_level_in_mid_gap_eV": 1.32, "growth_for_these_energies": {"favours_the_defect": "most", "chemical_potentials_from_elements_at_0_K_eV": {"C": -0.12, "N": -1.96}, "in_equilibrium_with": ["solid BaSi₇N₁₀ from the Materials Project", "solid SiC from the Materials Project", "solid Ba₂Si₅N₈ from the Materials Project"]}, "unpaired_electrons": {"+1": 0, "0": 1, "-1": 0}, "capture_of_a_carrier": {"charge_before": 0, "captures": "electron", "zero_phonon_line_eV": 2.78, "relaxation_energy_eV": 0.67, "mean_phonon_energy_meV": 85, "huang_rhys_factor": 7.9, "classical_barrier_to_nonradiative_capture_eV": 1.66, "emission_peak_if_radiative_eV": 2.11, "emission_width_at_300_K_eV": 0.58}}, "structure": {"cell": {"a": 7.938, "b": 9.356, "c": 4.841}, "sites": [["Ba", "2a", 0, 0, 0], ["Si", "4d", 0, 0.3715, 0.4835], ["Si", "8e", 0.2011, 0.3392, 0.9884], ["N", "4c", 0.2154, 0, 0.5445], ["N", "4d", 0, 0.3176, 0.1386], ["N", "8e", 0.1794, 0.2982, 0.6371]], "relaxed_in": "r²SCAN", "starting_structure": "a calculated one from the Materials Project"}, "ground_state": {"method": "r²SCAN", "program": "our DFT code", "energy_above_hull_meV_per_atom": 0, "magnetic_order": "none"}, "notes_on_the_results": {"notes": ["Charges from +1 to −1 were calculated, in a supercell of 90 atoms whose images lie 9.7 Å apart. There, at one mean-value k-point, away from Γ, VASP relaxed eight defect structures with PBEsol, and then, with r²SCAN, the best at each charge that the defect held. A relaxation stops, often at its first step in the second functional, once it is predicted to gain under 4 meV more in the first or 8 meV in the second, and that gain is counted. One that runs out of steps may have up to 50 meV left. The size correction (after Kumagai and Oba) uses a static permittivity of 10.2 to 11.1 by axis. Of three sites it is on the one that is lowest at a charge of −1, by 0.04 and 0.93 eV in PBEsol. Its other charges were started only there, and on another site its levels may differ.", "Aligned by the mean electrostatic potential, HSE06's valence-band top lies 0.61 eV below r²SCAN's, and its conduction-band bottom 0.14 eV above r²SCAN's, whose gap is 3.77 eV with the supercell's settings. Unless it is said below, a deep level stays put while those edges move, so its depth changes by that edge's shift.", "At a charge of −1, it has 3 Si at 1.78 Å, where N had 3 Si at 1.76 Å. At a charge of 0, with one unpaired electron and 55% of the atoms' spin on one C, it has 3 Si at 1.81 Å, where N had 3 Si at 1.76 Å. At a charge of +1, it has 3 Si at 1.78 to 1.82 Å, where N had 3 Si at 1.76 Å.", "At a charge of 0 the defect can capture an electron from the conduction-band bottom, which frees 2.78 eV. The atoms then move, by 1.6 amu^½ Å in mass-weighted distance, and give 0.67 eV to phonons, so the emission peaks at 2.11 eV. Of that relaxation, 0.23 eV is the correction for the cell's size, mostly for the ions' polarisation beyond it. The motion and its forces are only those within the cell. By the forces that set off that motion, the phonons' mean energy is 85 meV, and so the Huang–Rhys factor is 7.9. That makes the band 0.56 eV wide at half its height in the cold, and 0.58 eV at 300 K. The two states' parabolas cross 1.7 eV up, which is the classical barrier to capture without light. Any error in HSE06's gap passes into these energies. Stiff modes rule the phonons' mean energy, so the Huang–Rhys factor is a lower bound. The electron is taken from its band's edge, though by this method it first traps itself in this crystal, by perhaps 0.38 eV, which would lower the zero-phonon line by as much. In our tests in GaN, this method's emission peaks were 0.15 to 0.9 eV too low.", "N₂ is taken as no richer than at 1000 K and 1 bar, and all else is at 0 K. With the Fermi level less than 0.94 eV below the conduction-band bottom its energy is below zero, so it would form until it had pushed the Fermi level back.", "The level (+1/0) lies inside r²SCAN's own valence band, and would leave the gap if it moved with that edge to HSE06's. Only the nearest neighbours are listed, so longer bonds may be left out. HSE06 often makes so wide a gap too narrow, by a few tenths of an eV or, in the widest, by over 2 eV, so levels may lie further from one edge or both than is given, and one just inside the true gap may be missed. The edges' error also passes into the formation energies of charged states, and of those with a shallow or localised carrier."]}, "run_times": {"this_property": ["Our DFT code, r²SCAN single point (15 atoms, 45 k-points): 5 s on 4 vCPUs (AMD EPYC).", "Our DFT code, HSE06 single point with band energies (15 atoms, 32 k-points, bands at 2 k-points): 37 s on 16 vCPUs (AMD EPYC).", "Our DFT code, r²SCAN single point with band energies (15 atoms, 135 k-points, bands at 4 k-points): 9 s on 4 vCPUs (AMD EPYC).", "Our DFT code, r²SCAN DFPT Γ-point phonons, permittivity and Born charges with their ground state (15 atoms, 45 k-points, further k-points of its own for the field's response): 22 s on 16 vCPUs (AMD EPYC).", "pydefect, finite-size charge corrections, 10 runs: 3 to 4 s each on 4 vCPUs (AMD EPYC), summing to 33 s.", "Its runs, timed or not, include those on the perfect crystal, and any on an element, but not those behind its hull of competing phases."]}}